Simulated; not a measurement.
{"formula": "CaSi2", "space_group": "P4_332", "property": "Bader charges", "method": {"name": "r²SCAN, with Bader's analysis of the density", "program": "our DFT code", "known_error": "In our tests on over 100 crystals, our DFT code's and VASP's mean charges of an element differed by 0.01 e in the median, and by about 0.3 e at most, in perchlorates, where our DFT code's match a calculation with all the electrons."}, "notes": ["A Bader charge is not an oxidation state: in a salt it's usually smaller, and in an alloy it also counts how the atoms share the space.", "Our own script averages the atoms' charges, and gives any maximum of the density on a bond between two like atoms of a non-metal or metalloid to those atoms.", "Electrons between the atoms, as in an electride, count as an atom's unless the density has a maximum there."], "structure": {"cell": {"a": 6.358}, "sites": [["Ca", "4a", 0.125, 0.125, 0.125], ["Si", "8c", 0.4277, 0.4277, 0.4277]], "relaxed_in": "r²SCAN", "starting_structure": "a calculated one from the Alexandria database"}, "values": {"mean_charges_e": {"Ca": 1.4, "Si": -0.7}, "mean_basin_volumes_Å3": {"Ca": 14.7, "Si": 24.8}}, "ground_state": {"method": "r²SCAN", "program": "our DFT code", "energy_above_hull_meV_per_atom": 51, "magnetic_order": "none"}, "notes_on_the_results": {"notes": ["The remaining notes are on the crystal's structure and ground state.", "The crystal lies 51 meV per atom above another structure of this formula, one from the Materials Project in space group R-3m."]}, "run_times": {"this_property": ["Our DFT code, r²SCAN single point with Bader charges (12 atoms, 500 k-points): 23 s on 4 vCPUs (Intel Xeon)."]}}